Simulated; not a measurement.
{"formula": "CaAg4F6", "space_group": "P1", "property": "refractive index and optical absorption", "method": {"name": "r²SCAN by independent particles, moved to HSE06's gap, without excitons, local fields, phonons or spin–orbit coupling", "program": "dft", "known_error": "In our tests on 54 crystals with direct gaps over 1.2 eV, it missed the refractive index measured below the gap by 3% on average, while Abbe numbers were about a quarter too high, and absorption near the edge was often only half the measured."}, "notes": ["The onsets share the error of HSE06's gap. In our tests on 80 compounds of Cu or Ag, HSE06 missed the measured gap by 0.35 eV on average, and was usually too narrow.", "The remaining notes are on the crystal's structure and ground state.", "r²SCAN puts Cu's and Ag's filled d levels too high, so such a compound's gap is typically 1 to 2 eV too narrow, and can close."], "caution": "Some of these results are doubtful; see the notes after them.", "values": {"refractive_index_at_long_wavelengths": 1.78, "electronic_permittivity": 3.17, "refractive_index_at_589_nm": 1.83, "refractive_index_at_589_nm_by_polarisation": {"at 32° from c": 1.82, "at 39° from b": 1.83, "at 24° from a": 1.84}, "birefringence_at_long_wavelengths": 0.018, "birefringence_at_589_nm": 0.021, "abbe_number": null, "onset_of_direct_absorption_at_1_per_μm_eV": 2.88, "onset_above_band_gap_eV": 0.45, "onset_of_direct_absorption_at_10_per_μm_eV": 4.77, "direct_absorption_at_589_nm_per_μm": 0, "efficiency_of_an_ideal_solar_cell_0.5_μm_thick_by_direct_absorption_percent": 5.9}, "structure": {"cell": {"a": 3.437, "b": 6.645, "c": 7.071, "alpha": 94.15, "beta": 100.74, "gamma": 92.84}, "sites": [["Ag", "1a", 0, 0, 0], ["Ag", "1a", -0.1061, 0.3175, 0.67], ["Ag", "1a", 0.5626, 0.6066, 0.9673], ["Ag", "1a", 0.6394, 0.2778, 0.2509], ["Ca", "1a", 0.3336, 0.808, 0.514], ["F", "1a", -0.1791, 0.0037, 0.4287], ["F", "1a", 0.0619, 0.3574, 1.0188], ["F", "1a", 0.4541, 0.0646, 0.7659], ["F", "1a", 0.2067, 0.7574, 0.1833], ["F", "1a", 0.2684, 0.4583, 0.4538], ["F", "1a", 0.9, 0.7034, 0.7103]], "relaxed_in": "r²SCAN", "starting_structure": "a calculated one from the Alexandria database"}, "ground_state": {"method": "r²SCAN", "program": "dft", "energy_above_hull_meV_per_atom": 52, "magnetic_order": "none"}, "notes_on_the_results": {"notes": ["Every transition is moved up by 1.34 eV, which makes the least direct gap 2.57 eV, as in HSE06. The band gap in HSE06 is 2.43 eV, and without phonons nothing is absorbed between the two.", "The transition across r²SCAN's least direct gap, at Γ, is weak: its Kane energy 2|p|²/m is 0.03 eV, as a mean over polarisations. No transition at that point up to 3.0 eV higher has a mean Kane energy of 1 eV.", "Direct absorption that is under 1 per μm, but can still matter in a thick piece, begins at the least direct gap of 2.57 eV.", "Some polarisation reaches 1 per μm at 2.83 eV, and at 2.94 eV all of them do, a spread of 0.11 eV. The first polarisation lies at 40° from b and the last at 20° from c, 88° apart.", "The mean index rises by 0.0513 from 656 to 486 nm, for an Abbe number of 16.2, which doesn't count, since the crystal absorbs at or near those wavelengths.", "Sunlight (AM1.5G) offers 7.1 mA/cm² above the band gap of 2.43 eV, of which a film 500 nm thick on a mirror, with no reflection at its front, absorbs 3.1 by direct transitions. With only the radiative loss of a perfect absorber with that gap, a film's efficiency would be 5.9%. That is as uncertain as the absorption near the edge.", "The shift exceeds the gap that it corrects, so the strength of the absorption near the edge is uncertain.", "Spin–orbit coupling, which is left out, narrows the band gap by 0.07 eV, and may move the onsets by as much.", "The remaining notes are on the crystal's structure and ground state.", "The crystal's relaxation moved far from the starting structure."]}, "run_times": {"this_property": ["HSE06 single point with band energies (11 atoms, 96 k-points, bands at 6 k-points): 40 s on 16 vCPUs (AMD EPYC).", "r²SCAN single point with independent-particle optics (11 atoms, 120 k-points, 30-point k-mesh for the optics, 104 bands, k·p interpolation between the k-points): 61 s on 4 vCPUs (AMD EPYC).", "r²SCAN single point with independent-particle optics (11 atoms, 120 k-points, 1 k-point for the optics, 20 empty bands): 40 s on 4 vCPUs (AMD EPYC).", "Together these used 17 vCPU-minutes."]}}